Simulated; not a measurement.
{"formula": "AlPSe4", "space_group": "P-42c", "property": "piezoelectric response", "method": {"name": "r²SCAN+rVV10, from the Berry phases and stresses of strained cells, the Born charges and the vibrations at Γ, at 0 K, with the response to a field in r²SCAN", "program": "dft", "known_error": "In our tests of r²SCAN on three crystals like wurtzite, d₃₃ was 2 to 20% from the measured one, and a soft crystal's coefficients, or those whose electrons' and atoms' parts largely cancel, can be much further off."}, "notes": ["The coefficients are the independent ones of one domain, in Voigt's notation, with x along a and y in the plane of a and b. e is for a held strain, and d for a free crystal. Both change sign in the inverted crystal.", "The remaining notes are on the crystal's structure and ground state.", "The gap in r²SCAN+rVV10 is typically 20 to 30% too narrow, by our tests."], "caution": "Some of these results are doubtful; see the notes after them.", "values": {"largest_longitudinal_e_C_per_m2": 0.06, "largest_longitudinal_d_pC_per_N": null, "largest_shear_d_pC_per_N": null, "size_of_hydrostatic_d_pC_per_N": 0.0, "largest_longitudinal_g_mV_m_per_N": null, "largest_thickness_coupling_k2_percent": 0.2, "largest_shear_thickness_coupling_k2_percent": 1.0, "largest_clamped_film_e31f_C_per_m2": 0.12, "largest_harvesting_figure_GPa": 0.25, "e_C_per_m2": {"e14": -0.03, "e36": -0.09}, "d_pC_per_N": null, "elastic_constants_GPa": {"C11": 58.5, "C12": 2.4, "C13": 12.5, "C33": 19.0, "C44": 11.7, "C66": 2.6}}, "structure": {"cell": {"a": 6.046, "c": 9.042}, "sites": [["Al", "2a", 0, 0, 0.25], ["P", "2b", 0.5, 0, 0.25], ["Se", "8n", 0.2048, 0.271, 0.6134]], "relaxed_in": "r²SCAN+rVV10", "starting_structure": "a guess, made by putting other elements into another crystal's structure, and relaxing or resizing it with learned potentials"}, "ground_state": {"method": "r²SCAN+rVV10", "program": "dft", "energy_above_hull_meV_per_atom": 0, "magnetic_order": "none"}, "notes_on_the_results": {"notes": ["Strain coefficients, for a free crystal, as calculated but too unsure to count: d₁₄ = −2.8 and d₃₆ = −34.4 pC/N.", "The longitudinal e is largest in size along (x, y, z) = (0.58, 0.58, 0.58), at −0.06 C/m². Of that, −0.04 comes from the electrons with the atoms held, and −0.02 from the atoms' shifts.", "A plate's most nearly longitudinal thickness vibration has a coupling k² of up to 0.2%, with the plate's normal along (x, y, z) = (0.54, 0.54, 0.64). Along it, the static permittivity with the cell held is 6.8, and the stiffness against stretching is 32 GPa. A shear thickness vibration's k² is up to 1.0%, with the normal along (x, y, z) = (0.82, 0.00, 0.57). Its motion is along (x, y, z) = (0.00, 1.00, 0.00), with an e of 0.06 C/m² in size and a stiffness at zero field of 5.6 GPa. The static permittivity along that normal is 6.9.", "In a film that its substrate holds in the plane, the transverse coefficient e₃₁,f, which is the charge on its faces for a stretch in the plane, is up to 0.12 C/m² in size, with the film's normal along (x, y, z) = (0.45, 0.45, 0.77). With that normal, e₃₁,f is +0.12 C/m² for a stretch along (x, y, z) = (0.71, −0.71, 0.00), against 0.00 for one across that. Of the +0.12, +0.06 comes from the electrons with the atoms held, and +0.06 from the atoms' shifts, to which the vibration at 305 cm⁻¹ (64% Al, 24% Se and 12% P, by kinetic energy) gives +0.29. The harvesting figure e₃₁,f²/ε is up to 0.25 GPa, with the normal along (x, y, z) = (0.45, 0.45, 0.77), where the film's relative permittivity is 6.7.", "The strain coefficients d are too unsure to count one by one, since together they would change by more than a quarter with C₁₁, C₂₂, … C₆₆ each 1 GPa stiffer and the vibrations stiffer by their likely error. Most of that change comes from the elastic constants. So stiffened, the largest longitudinal d would be 5.6 pC/N, a plate's largest voltage coefficient g would be 90.6 mV m/N and the largest shear coefficient would be 23.5 pC/N. The crystal isn't polar, so an equal pressure on all sides gives no polarisation.", "No total e here reaches 0.1 C/m², and two programs' values can differ by 0.02 C/m², so e and the figures that follow from it are rough.", "Those oversensitive figures came out as follows: the largest longitudinal d 7.7 pC/N, a plate's largest g 123.9 mV m/N and the largest shear coefficient 34.4 pC/N."]}, "run_times": {"this_property": ["r²SCAN+rVV10 finite-difference Γ-point phonons with their ground state (12 atoms, 75 k-points): 62 s on 16 vCPUs (AMD EPYC).", "r²SCAN DFPT permittivity and Born charges with their ground state (12 atoms, 75 k-points, further k-points of its own for the field's response): 15 s on 16 vCPUs (AMD EPYC).", "r²SCAN+rVV10 single point with Berry-phase polarisation, 5 runs (12 atoms, 48 k-points): 19 to 27 s each on 4 vCPUs (AMD EPYC), summing to 1.9 min.", "Together these used 28 vCPU-minutes."]}}